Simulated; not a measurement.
{"formula": "C24H20N2O10Pb2", "space_group": "P-1", "property": "spin–orbit splittings at the band edges", "method": {"name": "r²SCAN with spin–orbit coupling", "program": "dft", "known_error": "In our tests on 11 semiconductors with no atom heavier than tellurium, r²SCAN's split-off energies were typically 5% under the measured ones (in Carrier and Wei, arXiv:cond-mat/0403409), while its gaps are usually too narrow, and its spin splittings have had only one test against measurement (Sakano et al., arXiv:1205.3005)."}, "notes": ["The bands, and so the gap, were made self-consistent with spin–orbit coupling, with no atom moved.", "The crystal has an inversion, which with time reversal keeps every level twofold, so no band's spins are split.", "Coordinates of k are in the reciprocal axes of the conventional cell.", "The remaining notes are on the crystal's structure and ground state.", "The gap in r²SCAN+rVV10 is typically 20 to 30% too narrow, by our tests.", "With spin–orbit coupling a gap in r²SCAN+rVV10 is usually too narrow, so it needn't be nearer the real one than the gap without."], "structure": {"cell": {"a": 7.159, "b": 8.934, "c": 9.684, "alpha": 77.67, "beta": 71.75, "gamma": 85.48}, "sites": [["N", "2i", 0.2191, 0.4541, 0.055], ["H", "2i", 0.0694, 0.1078, 0.0777], ["H", "2i", 0.1942, 0.5114, 0.4304], ["H", "2i", 0.248, 0.8182, 0.0797], ["H", "2i", 0.2654, 0.2161, 0.9425], ["H", "2i", 0.317, 0.7439, 0.9145], ["H", "2i", 0.2919, 0.1206, 0.1152], ["H", "2i", 0.28, 0.8303, 0.3252], ["H", "2i", 0.4453, 0.6833, 0.0441], ["H", "2i", 0.4825, 0.5291, 0.7529], ["H", "2i", 0.5064, 0.8538, 0.2976], ["Pb", "2i", 0.2528, 0.1152, 0.4638], ["C", "2i", 0.0102, 0.4065, 0.7788], ["C", "2i", 0.0603, 0.6731, 0.7614], ["C", "2i", 0.0697, 0.2694, 0.7071], ["C", "2i", 0.1146, 0.327, 0.1209], ["C", "2i", 0.129, 0.5357, 0.7159], ["C", "2i", 0.1553, 0.8209, 0.6735], ["C", "2i", 0.1645, 0.5836, 0.107], ["C", "2i", 0.189, 0.185, 0.0607], ["C", "2i", 0.2994, 0.7161, 0.0334], ["C", "2i", 0.3198, 0.523, 0.6021], ["C", "2i", 0.3284, 0.5047, 0.4608], ["C", "2i", 0.4918, 0.518, 0.6414], ["O", "2i", 0.0338, 0.7566, 0.3701], ["O", "2i", 0.0416, 0.9165, 0.6175], ["O", "2i", 0.225, 0.1949, 0.7116], ["O", "2i", 0.3299, 0.8518, 0.6511], ["O", "2i", 0.3801, 0.9063, 0.3074]], "relaxed_in": "r²SCAN+rVV10", "starting_structure": "a measured one from the Crystallography Open Database"}, "values": {"r²SCAN_gap_without_the_coupling_eV": 3.72, "r²SCAN_gap_with_the_coupling_eV": 3.61, "valence_top_at": "near k = (0.42, −0.08, 0.58)", "conduction_bottom_at": "zone-boundary point k = (0.5, 0.5, 0.5)", "valence_spin_splitting_meV": 0, "valence_spin_splitting_coefficient_α_eV_Å": 0, "conduction_spin_splitting_meV": 0, "conduction_spin_splitting_coefficient_α_eV_Å": 0}, "ground_state": {"method": "r²SCAN+rVV10", "program": "dft", "energy_above_hull_meV_per_atom": 161, "magnetic_order": "none"}, "notes_on_the_results": {"notes": ["Without the coupling, neither edge is a threefold level that lies clear of the other bands, so no split-off energy is given.", "The remaining notes are on the crystal's structure and ground state.", "Its volume ends 5% smaller than in the measured structure from which it began. The calculation leaves out thermal and zero-point expansion."]}, "run_times": {"this_property": ["r²SCAN single point, 2 runs (58 atoms): 9 s (18 k-points) and 23 s (84 k-points) on 16 vCPUs (AMD EPYC).", "r²SCAN single point with band energies, 3 runs (58 atoms, 18 k-points): from 20 s (bands at 46 k-points) to 30 s (bands at 78 k-points) on 16 vCPUs (AMD EPYC), summing to 71 s.", "r²SCAN+SOC single point with band energies (58 atoms, 18 k-points, with a search for the band edges over many further k-points): 41 s on 16 vCPUs (AMD EPYC).", "Together these used 38 vCPU-minutes."]}}